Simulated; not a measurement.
{"formula": "WMnIr2", "space_group": "P4/mmm", "property": "relaxed structure and formation energy", "method": {"name": "r²SCAN", "program": "dft", "known_error": "On magnetic metals in our tests, it missed measured formation enthalpies by 0.08 eV per atom and volumes by 2% on average. Its competing phases and elements may have used any of our builds. Put on one zero, their energies agreed within 0.13 meV per atom in nine of ten, but about one magnetic run in fifty ended in another state."}, "notes": ["A learned potential took the relaxation's first steps, and DFT finished it. No distortion of lower symmetry was looked for, except any that an order of spins or orbitals brings, so the crystal may be unstable against one.", "The values with spin–orbit coupling rest on a further run, with no atom moved and the spins started along c. All the others leave it out.", "The hull is built from a list of measured and predicted phases of these elements, in the same method. Most of those were relaxed by a learned potential and then loosely by DFT, which in a few left the potential's cell as it was.", "In our tests the cohesive energies of 22 transition metals missed by 0.4 eV per atom on average, and a compound carries its elements' errors in proportion.", "The states at the Fermi level are averaged over about 0.1 eV.", "The formation energy is relative to bcc W, antiferromagnetic δ-Mn (lower in r²SCAN than its usual form) and fcc Ir.", "Our list of phases has no other structure of this formula, so none was compared.", "r²SCAN can give a metal moments that are too large, or that the real one lacks, and can choose the wrong order."], "structure": {"cell": {"a": 3.857, "c": 3.782}, "sites": [["W", "1a", 0, 0, 0], ["Mn", "1c", 0.5, 0.5, 0], ["Ir", "2e", 0, 0.5, 0.5]], "relaxed_in": "r²SCAN", "before_relaxation": {"source": "a calculated one from the Alexandria database", "space_group": "P4/mmm", "cell": {"a": 3.852, "c": 3.82}, "sites": [["W", "1a", 0, 0, 0], ["Mn", "1c", 0.5, 0.5, 0], ["Ir", "2e", 0, 0.5, 0.5]]}}, "values": {"formation_energy_eV_per_atom": -0.265, "energy_above_hull_meV_per_atom": 122, "cohesive_energy_eV_per_atom": 6.63, "band_gap_eV": 0.0, "states_at_fermi_level_per_eV_per_atom": 0.57, "unenhanced_sommerfeld_coefficient_mJ_per_K2_per_mol_of_atoms": 1.33, "density_g_per_cm3": 18.39, "volume_Å3_per_atom": 14.07, "magnetic_order": "ferrimagnetic", "kind_of_order_is_decided_in_this_method": true, "net_moment_μB_per_formula_unit": 1.57, "formation_energy_with_spin_orbit_eV_per_atom": -0.264, "band_gap_with_spin_orbit_eV": 0.0, "states_at_fermi_level_with_spin_orbit_per_eV_per_atom": 0.57, "dimensions_of_bonding": 3, "is_polar": false, "nearest_neighbours_Å": {"Mn–Ir": 2.7, "W–Ir": 2.7}, "neighbours": {"W": "8 Ir at 2.70 Å and 4 Mn at 2.73 Å [cuboctahedron]", "Mn": "8 Ir at 2.70 Å and 4 W at 2.73 Å [cuboctahedron]", "Ir": "4 W at 2.70 Å, 4 Mn at 2.70 Å and 4 Ir at 2.73 Å [cuboctahedron]"}, "shortest_distances_of_other_pairs_Å": {"W–W": 3.78, "Mn–Mn": 3.78}, "lowest_mixture_of_other_formulas": [{"formula": "MnIr", "space_group": "P4/mmm", "share_of_atoms": 0.5, "formation_energy_eV_per_atom": -0.471, "structure_is_by_analogy": true}, {"formula": "WIr", "space_group": "Pmma", "share_of_atoms": 0.5, "formation_energy_eV_per_atom": -0.301, "structure_is_from": "the Materials Project"}], "energy_above_that_mixture_meV_per_atom": 122}, "run_times": {"relaxation_and_ground_state": ["The learned potential PET-OMat, first guess at the structure, which DFT may not use (4 atoms): 7 s on 4 vCPUs (AMD EPYC).", "r²SCAN single point, 2 runs (4 atoms, spin-polarised): 10 s (150 k-points) and 19 s (700 k-points, light settings) on 4 vCPUs (AMD EPYC).", "r²SCAN relaxation (4 atoms, 640 k-points, spin-polarised, 6 steps): 15 s on 4 vCPUs (AMD EPYC).", "r²SCAN relaxation, 4 runs (spin-polarised, 5 steps): from 11 s (8 atoms, 320 k-points) to 85 s (16 atoms, 392 k-points) on 16 vCPUs (AMD EPYC), summing to 2.4 min.", "r²SCAN single point, 9 runs: from 9 s (4 atoms, 700 k-points, light settings) to 26 s (8 atoms, 784 k-points, spin-polarised) on 4 vCPUs (AMD EPYC), summing to 2.4 min.", "r²SCAN single point, 2 runs (16 atoms, spin-polarised): 15 s (192 k-points, light settings) and 35 s (392 k-points) on 16 vCPUs (AMD EPYC).", "r²SCAN single point with band energies (4 atoms, 3,456 k-points, bands at 322 k-points, spin-polarised): 13 s on 16 vCPUs (AMD EPYC).", "r²SCAN single point with density of states (4 atoms, 2,662 k-points, spin-polarised): 29 s on 4 vCPUs (AMD EPYC).", "r²SCAN+SOC single point with density of states (4 atoms, 2,662 k-points): 22 s on 16 vCPUs (AMD EPYC).", "Together these used 75 vCPU-minutes."]}}